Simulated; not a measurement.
{"formula": "Cr4AlSi", "space_group": "P4/mmm", "property": "orbital make-up of the electronic states", "method": {"name": "r²SCAN, with Löwdin's projections of the states", "program": "our DFT code", "known_error": "In our tests on 61 crystals, our DFT code and VASP agreed within 0.05 eV on a centre and 1 point on a share nine times in ten, but another choice of orbitals often changes a share by 10 to 60% of itself, and typically moves a centre by 0.1 eV, or by 0.3 for an early metal's d and 0.7 for a metal's p."}, "notes": ["Our DFT code projects the states on free atoms' orbitals, made orthogonal by Löwdin's method, and our own script averages over energy, so counts and shares are approximate.", "A shell's centre is the mean energy of the middle 80% of its filled states, over all its element's atoms, and its marks are the means around their 10% and 90% points. Its count includes its share of the bonds, so a formally empty shell has one too.", "Energies are from the Fermi level, and states are counted down to −17 eV. A shell may have gaps between its marks, so its centre is a mean and needn't be a level. Weight in a distant band can pull a mark far out, and the centre too.", "Densities of states are of both spins, and are converged to about 5%, except beside narrow peaks and in dips. Those at the Fermi level are averaged over about 0.1 eV, so beside a steep edge they take in its tail.", "The rest of the states lies in shells that aren't named, such as most elements' outer s, or in no orbital, as between the atoms. Most metals' empty p shells aren't projected on, so their neighbours' counts and shares take in part of that weight.", "The remaining notes are on the crystal's structure and ground state.", "r²SCAN puts the magnetic metals Cr, Fe and Co too low in energy beside many of their compounds, so one that has been made can seem unstable, most of all where that element is among its competing phases.", "r²SCAN can give a metal moments that are too large, or that the real one lacks, and can choose the wrong order."], "values": {"filled_shells": {"Cr 3d": {"electrons_per_atom": 5.2, "centre_eV": -2.73, "lower_mark_eV": -5.0, "upper_mark_eV": -1.2}, "Al 3p": {"electrons_per_atom": 2.3, "centre_eV": -3.93, "lower_mark_eV": -7.3, "upper_mark_eV": -1.7}, "Si 3p": {"electrons_per_atom": 2.8, "centre_eV": -4.87, "lower_mark_eV": -8.0, "upper_mark_eV": -2.1}}, "states_at_the_fermi_level_per_eV_per_atom": 0.43, "mean_states_per_eV_per_atom_in_ranges_from_the_fermi_level": {"−1.5 to 0 eV": 0.35, "−0.3 to 0 eV": 0.33, "0 to 0.3 eV": 0.94, "0 to 1.5 eV": 1.21}, "shares_at_the_fermi_level_percent": {"Cr 3d": 87, "Si 3p": 5, "Al 3p": 1, "the rest": 7}, "states_at_the_fermi_level_per_eV_per_atom_of_its_element": {"Cr 3d": 0.56, "Al 3p": 0.032, "Si 3p": 0.12}}, "structure": {"cell": {"a": 2.99, "c": 8.419}, "sites": [["Cr", "2g", 0, 0, 0.3394], ["Cr", "2h", 0.5, 0.5, 0.1818], ["Al", "1a", 0, 0, 0], ["Si", "1d", 0.5, 0.5, 0.5]], "relaxed_in": "r²SCAN", "starting_structure": "a calculated one from the Open Quantum Materials Database"}, "ground_state": {"method": "r²SCAN", "program": "our DFT code", "energy_above_hull_meV_per_atom": 87, "magnetic_order": "ferrimagnetic"}, "notes_on_the_results": {"notes": ["Within 1.5 eV of the Fermi level the density of states, per eV and atom and averaged over about 0.1 eV, is highest (1.53) at +1.05 eV. Within 1.5 eV of the Fermi level it is lowest (0.21) at −0.75 eV."]}, "run_times": {"this_property": ["Our DFT code, r²SCAN single point with density of states (6 atoms, 720 k-points, 3,872-point k-mesh for the density of states, spin-polarised): 33 s on 16 vCPUs (Intel Xeon)."]}}